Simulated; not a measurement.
{"formula": "C6HF3N4", "space_group": "P2_12_12_1", "property": "orbital make-up of the electronic states", "method": {"name": "r²SCAN+rVV10, with Löwdin's projections of the states", "program": "our DFT code", "known_error": "In our tests on 61 crystals, our DFT code and VASP agreed within 0.05 eV on a centre and 1 point on a share nine times in ten, but another choice of orbitals often changes a share by 10 to 60% of itself, and typically moves a centre by 0.1 eV, or by 0.3 for an early metal's d and 0.7 for a metal's p."}, "notes": ["Our DFT code projects the states on free atoms' orbitals, made orthogonal by Löwdin's method, and our own script averages over energy, so counts and shares are approximate.", "A shell's centre is the mean energy of the middle 80% of its filled states, over all its element's atoms, and its marks are the means around their 10% and 90% points. Its count includes its share of the bonds, so a formally empty shell has one too.", "Energies are from the valence-band top, and states are counted down to −12 eV. A shell may have gaps between its marks, so its centre is a mean and needn't be a level. Weight in a distant band can pull a mark far out, and the centre too.", "The shares of the highest filled and the lowest empty state are means over any states that are degenerate with them. Those within 0.3 eV can differ, since a flatter band nearby can outweigh that state.", "The rest of the states lies in shells that aren't named, such as most elements' outer s, or in no orbital, as between the atoms.", "The remaining notes are on the crystal's structure and ground state.", "In a crystal of molecules, the gap in r²SCAN+rVV10 was typically 35 to 45% narrower than by G₀W₀ in our tests."], "caution": "Some of these results are doubtful; see the notes after them.", "structure": {"cell": {"a": 6.168, "b": 7.752, "c": 14.514}, "sites": [["C", "4a", 0.0648, 0.0677, 0.29], ["C", "4a", 0.0855, 0.4808, 0.0832], ["C", "4a", 0.0903, 0.3254, 0.5936], ["C", "4a", 0.1209, 0.3853, 0.0027], ["C", "4a", 0.2088, 0.6099, 0.1247], ["C", "4a", 0.2315, 0.0878, 0.2157], ["H", "4a", 0.2069, 0.8654, 0.3711], ["N", "4a", 0.0775, 0.7771, 0.9307], ["N", "4a", 0.0875, 0.956, 0.3601], ["N", "4a", 0.1114, 0.6631, 0.2039], ["N", "4a", 0.1528, 0.3053, 0.9369], ["F", "4a", 0.0992, 0.0155, 0.7312], ["F", "4a", 0.1504, 0.0515, 0.1321], ["F", "4a", 0.1966, 0.7489, 0.7131]], "relaxed_in": "r²SCAN+rVV10", "starting_structure": "a measured one from the Crystallography Open Database"}, "values": {"filled_shells": {"C 2p": {"electrons_per_atom": 2.2, "centre_eV": -5.55, "lower_mark_eV": -10.8, "upper_mark_eV": -1.2}, "H 1s": {"electrons_per_atom": 0.5, "centre_eV": -8.73, "lower_mark_eV": -10.6, "upper_mark_eV": -6.4}, "N 2p": {"electrons_per_atom": 3.5, "centre_eV": -3.65, "lower_mark_eV": -8.7, "upper_mark_eV": -1.3}, "F 2p": {"electrons_per_atom": 5.2, "centre_eV": -5.53, "lower_mark_eV": -9.2, "upper_mark_eV": -3.7}}, "shares_within_0.3_eV_of_the_valence_band_top_percent": {"C 2p": 67, "N 2p": 30, "F 2p": 2, "the rest": 1}, "shares_within_0.3_eV_of_the_conduction_band_bottom_percent": {"C 2p": 51, "N 2p": 45, "the rest": 3}, "shares_of_the_highest_filled_state_percent": {"C 2p": 65, "N 2p": 31, "F 2p": 2, "the rest": 1}, "shares_of_the_lowest_empty_state_percent": {"C 2p": 53, "N 2p": 43, "the rest": 3}}, "ground_state": {"method": "r²SCAN+rVV10", "program": "our DFT code", "energy_above_hull_meV_per_atom": 300, "magnetic_order": "none"}, "notes_on_the_results": {"notes": ["What a shell has below the lowest energy that is counted, as in the 2s bands of N, O and F, is left out, so its count can be short. That limit may run through a band here, so the marks and centres of C 2p and H 1s may depend on it.", "The remaining notes are on the crystal's structure and ground state.", "Its volume ends 5% smaller than in the measured structure from which it began. The calculation leaves out thermal and zero-point expansion."]}, "run_times": {"this_property": ["Our DFT code, r²SCAN+rVV10 single point with density of states (56 atoms, 48 k-points, 252-point k-mesh for the density of states): 3.7 min on 16 vCPUs (Intel Xeon)."]}}